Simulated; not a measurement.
{"formula": "Nb2Mo2C3", "space_group": "C2/m", "property": "optical response and colour of a metal", "method": {"name": "r²SCAN", "program": "dft", "known_error": "In our tests on 21 metals, its reflectance near 633 nm missed the measured one by 4 percentage points in the median, but by 19 to 28 in copper, TiN and AuAl₂, and in an earlier test by 38 in VN."}, "notes": ["The spectrum is that of independent particles, without local fields or spin–orbit coupling. The free electrons' damping isn't calculated, but taken as 0.1 eV. The transitions between bands are smeared by 0.1 eV, and their lifetimes, which would smooth peaks and dips, are left out.", "A reflectance is a flat surface's at normal incidence, and the colour is that of its mirror reflection in daylight. They and ε are means over polarisations. The film is free-standing and has that mean ε, and the sunlight is AM1.5G. The sphere is far smaller than the wavelength, and a value for a range is a mean over photon energy.", "The lowest plasmon is taken as the first energy at which ε₁ rises through zero with an ε₂ under 2, or under 5 if that zero is sharp. The strongest peak of energy loss can lie far higher. Over 8 eV ε₁ often grazes zero, so the plasmon can be many eV wide, and another zero could have counted. Its energy hasn't been tested against measurement."], "structure": {"cell": {"a": 10.404, "b": 3.116, "c": 5.381, "beta": 103.52}, "sites": [["Nb", "4i", 0.3779, 0, 0.132], ["Mo", "4i", 0.1418, 0, 0.3564], ["C", "2a", 0, 0, 0], ["C", "4i", 0.2484, 0, 0.753]], "relaxed_in": "r²SCAN", "starting_structure": "a calculated one from the Open Quantum Materials Database"}, "values": {"unscreened_plasma_energy_of_free_electrons_eV": 4.08, "least_unscreened_plasma_energy_over_polarisations_eV": 3.29, "polarisation_of_plasmon_and_onset": "in the direction in which the crystal conducts best", "lowest_plasmon_eV": 23.97, "interband_onset_eV": null, "reflectance_percent": {"450 nm": 51, "550 nm": 56, "633 nm": 56, "650 nm": 56}, "permittivity_at_633_nm": {"ε1": 3.9, "ε2": 27}, "interband_ε2": {"0.5 eV": 49, "0.75 eV": 40, "1 eV": 44, "1.25 eV": 40, "1.5 eV": 32, "2 eV": 27, "3 eV": 20, "5 eV": 12}, "colour_CIELAB": {"L*": 80, "a*": -2, "b*": 4, "C*": 4}, "sunlight_absorbed_by_an_opaque_piece_percent": 41, "daylight_through_a_10_nm_film_percent": 18, "width_of_hyperbolic_range_eV": 0.0, "absorption_of_a_small_sphere_in_water_um2_per_um3": {"400 to 700 nm": 11, "700 to 1350 nm": 3.9}, "mean_interband_ε2_from_800_to_2500_nm": 41}, "ground_state": {"method": "r²SCAN", "program": "dft", "energy_above_hull_meV_per_atom": 40, "magnetic_order": "none"}, "notes_on_the_results": {"notes": ["The free electrons' plasma energy is 4.08 eV (4.5 along b, 4.4 at 36° from a and 3.3 at 22° from c). The plasmon is given for light polarised in the direction in which the crystal conducts best. That polarisation's ε₁ first rises through zero at 0.70 eV, but with an ε₂ of 48 that is too damped to count as a plasmon. The lowest zero that is sharp, or has little loss, is the plasmon at 23.97 eV.", "For light polarised in the direction in which the crystal conducts best, the ε₂ of the transitions between bands is already over 1 at 0.3 eV, the lowest energy that is looked at, so no onset is given. A clear window, in which it stays under 1 just above the plasmon, is looked for only where the plasmon lies under 5 eV.", "At 633 nm, by axis, ε is 1.3 + 28i at 7° from a, 4.0 + 33i along b and 6.5 + 21i nearly perpendicular to the ab plane. Depending on the polarisation, the reflectance runs from 49 to 59%, a contrast of 10 points.", "The absorption of a small sphere of it in water has no strong, clear peak between 0.5 and 5 eV, but rises to 42 μm² per μm³ by 5 eV. The sphere's plasmon needs ε₁ near −3.5 and a small ε₂.", "From 2.89 eV to 4.02 eV, ε₁ is negative for one polarisation and positive for another, and that is the widest of several such stretches. But to count as hyperbolic it has to be larger in size than ε₂ in both, and no such range is 0.05 eV wide. Within that stretch it comes nearest at 3.08 eV, where ε is −4.9 + 20i along b and 4.5 + 19i at 4° from c."]}, "run_times": {"this_property": ["r²SCAN single point with independent-particle optics (7 atoms, 768 k-points, 48 empty bands): 14 min on 4 vCPUs (AMD EPYC)."]}}